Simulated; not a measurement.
{"formula": "CdGeN2", "space_group": "Pna2_1", "property": "point defect", "of": {"defect": "interstitial Ge"}, "method": {"name": "HSE06 supercell at one k-point, with the atoms held where r²SCAN left them after a search in PBEsol, and corrected for its size", "program": "VASP 6.6.1, with our DFT code for the band gap and the permittivities, and pydefect 0.10.1 for the correction", "known_error": "This sort of defect wasn't checked systematically, but donors' levels deeper than 0.1 eV were 0.3 eV from measured ones on average, and anion vacancies' 0.5 eV."}, "notes": ["Charges from +4 to 0 were calculated, in a supercell of 64 atoms whose images lie 10.4 Å apart. There, at one mean-value k-point, away from Γ, VASP relaxed 19 defect structures with PBEsol, and then, with r²SCAN, the best at each charge that the defect held. A relaxation stops, often at its first step in the second functional, once it is predicted to gain under 4 meV more in the first or 8 meV in the second, and that gain is counted. One that runs out of steps may have up to 50 meV left. The size correction (after Kumagai and Oba) uses a static permittivity of 10.8 to 11.9 by axis.", "Each charge's spin was chosen at a k-point that splits degenerate levels, and in PBEsol unless another came close there, so a higher one may be the true one. Only its likeliest places were calculated, so a lower one may have been missed. Only the nearest neighbours are listed, so longer bonds may be left out.", "A shallow level's depth isn't the hybrid's own, since the model takes its mass and permittivity from the study in r²SCAN.", "The remaining notes are on the crystal's structure and ground state.", "The gap in r²SCAN is typically 20 to 30% too narrow, by our tests."], "caution": "Some of these results are doubtful; see the notes after them.", "values": {"host_band_gap_eV": 2.27, "stable_charges": [4, 3, 2, 1, 0], "further_charges_may_be_stable": true, "transition_levels": [{"charges": "+4/+3", "above_valence_band_eV": 0.45, "below_conduction_band_eV": 1.81}, {"charges": "+3/+2", "above_valence_band_eV": 0.76, "below_conduction_band_eV": 1.5}, {"charges": "+2/+1", "above_valence_band_eV": 2.2, "below_conduction_band_eV": 0.07, "kind": "shallow donor"}, {"charges": "+1/0", "above_valence_band_eV": 2.25, "below_conduction_band_eV": 0.02, "kind": "shallow donor"}]}, "structure": {"cell": {"a": 5.613, "b": 6.891, "c": 5.425}, "sites": [["Cd", "4a", 0.0789, 0.1236, 0], ["Ge", "4a", 0.0662, 0.6254, 0.0033], ["N", "4a", 0.0475, 0.5928, 0.3435], ["N", "4a", 0.1143, 0.1576, 0.4151]], "relaxed_in": "r²SCAN", "starting_structure": "a calculated one from the Materials Project"}, "ground_state": {"method": "r²SCAN", "program": "our DFT code", "energy_above_hull_meV_per_atom": 0, "magnetic_order": "none"}, "notes_on_the_results": {"notes": ["VASP then ran HSE06 on five of the defect's structures and on the perfect cell, with the atoms held. Those are the states that were stable in r²SCAN or might become so, and the hybrid hasn't tested any other charge. The valence-band top is the perfect cell's highest level, moved by r²SCAN's step from its k-point to the true top, and the gap of 2.3 eV is HSE06's by our DFT code.", "As the Fermi level rises through the gap, the defect's charge goes from +4 to +3, then +2, then +1, then 0. (+4/+3) lies 0.45 eV above the valence-band top and 1.81 eV below the conduction-band bottom. (+3/+2) lies 0.76 eV above the valence-band top and 1.50 eV below the conduction-band bottom. (+2/+1) is shallow: no deeper state of its electron was found, and a hydrogen-like model with a calculated band mass of 0.17 free-electron masses binds it by roughly 0.07 eV. (+1/0) is shallow: no deeper state of its electron was found, and a hydrogen-like model with a calculated band mass of 0.17 free-electron masses binds it by roughly 0.018 eV. No negative state was found to be stable in the gap.", "Counting from the valence-band top, the study from r²SCAN's energies, in the same gap, has (+4/+3) at 0.44 eV; (+3/+2) at 0.85 eV; (+2/+1) at 2.19 eV; (+1/0) not settled.", "At a charge of +2, it has 3 N at 1.97 to 2.11 Å. At a charge of +3, with one unpaired electron and 58% of the atoms' spin on one Ge and two N, it has 3 N at 1.93 to 1.97 Å. At a charge of +4, it has 4 N at 1.89 to 2.03 Å, and one Cd atom has moved 0.9 Å away from it.", "No run was made at a negative charge, since the search stops where PBEsol shows no level of the defect's own for more electrons, so such a state isn't ruled out. No search was made for a distortion that traps its electron on the host's atoms, and one so light is taken to stay free."]}, "run_times": {"this_property": ["Our DFT code, r²SCAN single point (16 atoms, 48 k-points): 8 s on 4 vCPUs (Intel Xeon 6975P-C).", "Our DFT code, HSE06 single point with band energies (16 atoms, 90 k-points, bands at 1 k-point): 1.9 min on 16 vCPUs (AMD EPYC).", "Our DFT code, r²SCAN single point with band energies (16 atoms, 108 k-points, bands at 4 k-points): 14 s on 4 vCPUs (AMD EPYC 9R45).", "Our DFT code, r²SCAN DFPT Γ-point phonons, permittivity and Born charges with their ground state (16 atoms, 120 k-points, further k-points of its own for the field's response): 9 s on one H100 GPU.", "pydefect, finite-size charge corrections, 22 runs: 2 to 5 s each on 4 vCPUs (AMD EPYC), summing to 56 s.", "Its runs, timed or not, include those on the perfect crystal, and the semilocal search for the defect's structures."]}}